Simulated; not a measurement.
{"formula": "BiRuO4", "space_group": "C2/c", "property": "surface energy and band edges", "of": {"face": "(3 0 1)", "termination": "BiRuO4, with BiRuO4 at 1.37 Å beneath it as cut"}, "method": {"name": "r²SCAN on a slab, with HSE06 for the band edges that are marked so", "program": "dft", "known_error": "Magnets with a gap are untested, and on ten faces of other crystals ionisation energies were on average 0.8 eV too low in r²SCAN and 0.4 eV off in HSE06, and up to 1.7 and 1.1 too low."}, "notes": ["The slab was started in the crystal's magnetic order, and no other was tried at the face.", "The band edges are the crystal's own, and leave out the face's states in the gap.", "The moments are sizes, for each element's outermost atoms, however deep those lie. Each is within a sphere whose radius is about 0.4 of its atom's shortest bond, so a change in that bond at the face changes the value by that alone.", "The slab's atoms weren't shaken in DFT, so any distortion that orders the orbitals at the face may have been missed. In our tests with a U on six faces whose ions have a choice of orbitals, shaking lowered two surface energies, by 12 and 23%.", "The slab is bare and stoichiometric. A learned potential (PET-OMat) chose its cut and starting positions, from which r²SCAN relaxed it, with its middle held. A reconstruction may have been missed.", "The remaining notes are on the crystal's structure and ground state.", "The magnetic orders were compared without spin–orbit coupling, which is strong on Ru, and can change which is lowest.", "r²SCAN can choose the wrong magnetic order, or give one to a crystal that really has none."], "caution": "Some of these results are doubtful; see the notes after them.", "structure": {"cell": {"a": 11.837, "b": 4.838, "c": 5.386, "beta": 105.18}, "sites": [["Bi", "4e", 0, 0.2546, 0.25], ["Ru", "4c", 0.25, 0.25, 0], ["O", "8f", 0.0964, 0.4055, 0.9605], ["O", "8f", 0.1914, 0.0446, 0.6802]], "relaxed_in": "r²SCAN", "starting_structure": "a calculated one from the Open Quantum Materials Database", "slab": {"atoms": 144, "thickness_A": 16.5, "surface_cell": {"a": 4.84, "b": 22.39, "gamma": 90.0}}}, "values": {"surface_energy_J_per_m2": 0.95, "ionisation_energy_eV": 6.04, "electron_affinity_eV": 5.73, "ionisation_energy_hse06_eV": 6.92, "electron_affinity_hse06_eV": 5.73, "gap_at_face_eV": 0.18, "filled_surface_states_above_valence_top_eV": 0.13, "tensile_surface_stress_averaged_over_directions_N_per_m": -0.9, "outer_atoms_move_out_from_slab_middle_A": {"O": {"least": -0.08, "greatest": 1.15}, "Bi": -0.43, "Ru": -0.11}, "moment_within_spheres_of_topmost_atoms_μB": {"Ru": 0.28}, "their_moment_within_spheres_in_the_crystal_μB": {"Ru": 1.35}}, "ground_state": {"method": "r²SCAN", "program": "dft", "energy_above_hull_meV_per_atom": 0, "magnetic_order": "antiferromagnetic"}, "notes_on_the_results": {"notes": ["Relaxing moves O atoms by up to 1.7 Å, so the values are of a face that has rearranged, and may no longer end as it was cut.", "The cut breaks 7.4 Ru–O (1.93 to 1.95 Å) and 3.7 Bi–O (2.15 Å) bonds per nm², besides 11.1 Bi–O (2.80 to 2.96 Å) contacts, for the two new faces together.", "The values leave out spin–orbit coupling, which takes the crystal's gap from 0.31 to 0.24 eV, and can move both band edges.", "The remaining notes are on the crystal's structure and ground state.", "Without a U, the gap in r²SCAN of a compound with moments on an open d shell can be several times too narrow."]}, "run_times": {"this_property": ["The learned potential PET-OMat, first guess at the structure, which DFT may not use (12 atoms): 8 s on 4 vCPUs (Intel Xeon).", "The learned potential PET-OMat, screening and relaxations of candidate slabs, 3 runs (at most 96 atoms): from 1.8 min (1 face) to 9.9 min (14 faces) on 16 vCPUs (Intel Xeon), summing to 14 min.", "r²SCAN single point, 15 runs (spin-polarised): from 16 s (12 atoms, 200 k-points) to 13 min (60 atoms, 99 k-points, cell with vacuum) on 16 vCPUs (Intel Xeon), summing to 56 min.", "r²SCAN relaxation in a fixed cell, 7 runs (spin-polarised, cell with vacuum): from 2.9 min (144 atoms, 5 k-points, 7 steps) to 16 min (36 atoms, 20 k-points, 15 steps) on 16 vCPUs, summing to 46 min.", "HSE06 single point with band energies (12 atoms, 48 k-points, bands at 3 k-points, spin-polarised): 73 s on 16 vCPUs (Intel Xeon).", "r²SCAN single point with band energies (12 atoms, 48 k-points, bands at 1 k-point, spin-polarised): 19 s on 4 vCPUs (Intel Xeon).", "r²SCAN single point with band energies, 3 runs (spin-polarised): from 13 s (12 atoms, 128 k-points, bands at 1 k-point) to 11 min (144 atoms, 12 k-points, bands at 14 k-points, cell with vacuum) on 16 vCPUs (Intel Xeon), summing to 16 min.", "HSE06 single point, 3 runs (spin-polarised, cell with vacuum): from 6.0 min (48 atoms, 9 k-points) to 26 min (96 atoms, 4 k-points) on 16 vCPUs (Intel Xeon), summing to 43 min.", "Together these used 47 vCPU-hours.", "These runs were for 3 cuts of its faces together."]}}